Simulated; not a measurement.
{"formula": "GdCrO3", "space_group": "Pnma", "property": "Bader charges", "method": {"name": "r²SCAN+U (U = 1 eV on Cr), with Bader's analysis of the density", "program": "our DFT code", "known_error": "In our tests on over 100 crystals, our DFT code's and VASP's mean charges of an element differed by 0.01 e in the median, and by about 0.3 e at most, in perchlorates, where our DFT code's match a calculation with all the electrons."}, "notes": ["A Bader charge is not an oxidation state: in a salt it's usually smaller, and in an alloy it also counts how the atoms share the space.", "Our own script averages the atoms' charges, and gives any maximum of the density on a bond between two like atoms of a non-metal or metalloid to those atoms.", "The remaining notes are on the crystal's structure and ground state.", "In our tests on oxides, the gap in r²SCAN with a U missed measured ones by 0.5 eV on average, and was about as often too wide as too narrow.", "r²SCAN+U can choose the wrong magnetic order, or give one to a crystal that really has none."], "caution": "The crystal's structure or ground state is in some doubt; see the notes after the results.", "values": {"mean_charges_e": {"Gd": 2.16, "Cr": 1.85, "O": -1.34}, "mean_basin_volumes_Å3": {"Gd": 13.8, "Cr": 7.4, "O": 11.6}}, "structure": {"cell": {"a": 5.536, "b": 7.611, "c": 5.311}, "sites": [["Gd", "4c", 0.0607, 0.25, 0.4848], ["Cr", "4a", 0, 0, 0], ["O", "4c", 0.4705, 0.25, 0.597], ["O", "8d", 0.2019, 0.5503, 0.6986]], "relaxed_in": "r²SCAN+U (U = 1 eV on Cr)", "starting_structure": "a measured one from the Crystallography Open Database"}, "ground_state": {"method": "r²SCAN+U", "program": "our DFT code", "energy_above_hull_meV_per_atom": 0, "magnetic_order": "antiferromagnetic", "kind_of_order_is_decided_in_this_method": false}, "notes_on_the_results": {"notes": ["The remaining notes are on the crystal's structure and ground state.", "The magnetic order is undecided, since the lowest states are too close to rank with confidence."]}, "run_times": {"this_property": ["Our DFT code, r²SCAN+U single point with Bader charges (20 atoms, 200 k-points, spin-polarised): 85 s on 16 vCPUs (AMD EPYC)."]}}